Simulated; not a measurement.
{"formula": "MnS", "space_group": "F-43m", "property": "relaxed structure and ground state", "method": {"name": "PBE", "program": "dft", "in_general": "The crystal is relaxed with density functional theory in a plane-wave PAW code, using PBE, a GGA functional, with spin. DFT starts from a learned potential's guess (PET-MAD or PET-OMat) where that lies near the starting structure, and from the starting structure too where the guess goes far. A few collinear magnetic orders are tried wherever a moment survives, and the relaxation keeps the starting symmetry unless such an order lowers it. All this is at 0 K, for perfectly ordered crystals, without zero-point energy, spin–orbit coupling, a Hubbard U or long-range dispersion forces."}, "structure": {"cell": {"a": 5.476}, "sites": [["Mn", "4a", 0, 0, 0], ["S", "4c", 0.25, 0.25, 0.25]], "relaxed_in": "PBE", "starting_structure": "a measured one from the Crystallography Open Database", "before_relaxation": {"space_group": "F-43m", "cell": {"a": 5.6}, "sites": [["Mn", "4a", 0, 0, 0], ["S", "4c", 0.25, 0.25, 0.25]]}}, "values": {"volume_Å3_per_atom": 20.53, "density_g_per_cm3": 3.52, "formation_energy_eV_per_atom": -0.631, "band_gap_eV": 1.09, "least_direct_gap_eV": 1.3, "magnetic_order": "antiferromagnetic", "net_spin_moment_μB_per_formula_unit": 0.0, "largest_atomic_spin_moment_μB": 3.83}, "measured": ["Measured at an unlisted temperature: a = 5.600 Å (Wyckoff, Crystal Structures, volume 1, 1963; COD 9008854). The relaxed volume is 6.5% smaller."], "notes_on_the_results": {"notes": ["Relaxed MnS: space group F-43m, 2 atoms in the primitive cell, 20.53 Å³ per atom, 3.52 g/cm³", "Neighbours: Mn has 4 S at 2.37 Å [MnS₄ tetrahedron]. S has 4 Mn at 2.37 Å. The shortest Mn–Mn distance is 3.87 Å.", "Formation energy: −0.631 eV per atom, from α-Mn (space group I-43m, taken as ferrimagnetic, unlike the real metal) and orthorhombic S₈ (space group Fddd).", "Magnetism: antiferromagnetic, with no net moment. Spins are opposed in 2/3 of the Mn–Mn pairs at 3.87 Å and in 1/3 at 5.48 Å. The moments within atomic spheres, whose radii are about 0.4 of each atom's shortest bond and so grow with it, are Mn ±3.83 μB.", "This is the lowest state found from five collinear starts. On the structure relaxed from parallel spins, rougher runs with fewer k-points give the states these energies in meV per Mn, by the share of Mn–Mn pairs that are opposed: this order (2/3 at 3.99 Å and 1/3 at 5.65 Å), −275; 2/3 at 3.99 Å and none at 5.65 Å, −270; 7/12 at 3.99 Å and half at 5.65 Å, −245; half at 3.99 Å and all at 5.65 Å, −211; parallel, 0. With each relaxed and with the full k-points, this state lies 331 meV per Mn below parallel spins. In the list, the state at 0 is a metal.", "This order strains the crystal by up to 0.8%, which is averaged out in the structure above.", "Band gap (PBE): 1.09 eV, indirect. The least direct gap is 1.30 eV. That is in the zone of the magnetic cell, which is 4 times as large as the crystal's primitive cell and folds its bands."]}, "run_times": {"this_calculation": ["PBE single point, 10 runs (spin-polarised): from 1 s (2 atoms, 6×6×6 k-mesh) to 17 s (8 atoms, 432 k-points, light settings) on 4 vCPUs, summing to 82 s.", "PBE single point (8 atoms, 432 k-points, spin-polarised, light settings): 16 s on 16 vCPUs (AMD EPYC).", "PBE relaxation, 5 runs (spin-polarised): from 10 s (2 atoms, 13×13×13 k-mesh, 5 steps) to 25 s (8 atoms, 75 k-points, 6 steps) on 4 vCPUs (AMD EPYC), summing to 74 s.", "PBE single point with band energies, 3 runs (8 atoms, 256 k-points, spin-polarised): from 7 s (bands at 10 k-points) to 17 s (bands at 62 k-points) on 4 vCPUs (AMD EPYC), summing to 34 s.", "Together these used 17 vCPU-minutes."]}}